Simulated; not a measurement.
{"formula": "HfMo2O8", "space_group": "C2/c", "property": "surface energy and band edges", "of": {"face": "(1 1 0)", "termination": "O, with half a plane of Mo at 1.77 Å, O at 2.39 Å, O at 2.73 Å, 2 O at 2.88 Å and MoO at 4.49 Å beneath it as cut"}, "method": {"name": "r²SCAN on a slab, with HSE06 for the band edges that are marked so", "program": "dft", "known_error": "In our tests on ten faces, ionisation energies were on average 0.4 eV off in HSE06 and 0.8 in r²SCAN, and up to 1.1 and 1.7 too low (MgO), and seven faces' affinities 0.3 and 0.4 eV off on average, and up to 0.9 and 1.2; the surface energy is untested."}, "notes": ["The band edges are the crystal's own, and leave out the face's states in the gap.", "The cut isn't flat, but goes round some atoms.", "The cut breaks 8.6 Hf–O (2.22 to 2.29 Å) and 4.3 Mo–O (2.05 Å) bonds per nm², for the two new faces together.", "The slab is bare and stoichiometric. A learned potential (PET-OMat) chose its cut and starting positions, from which r²SCAN relaxed it, with its middle held. A reconstruction may have been missed.", "The values leave out spin–orbit coupling.", "The remaining notes are on the crystal's structure and ground state.", "In a wide-gap oxide of Ti, V, Nb, Ta, Mo or W, the gap in r²SCAN is typically 0 to 15% below the measured edge of absorption, by our tests."], "structure": {"cell": {"a": 11.455, "b": 7.881, "c": 7.444, "beta": 122.29}, "sites": [["Hf", "4e", 0, 0.0192, 0.25], ["Mo", "8f", 0.2179, 0.2781, 0.7577], ["O", "8f", 0.093, 0.1127, 0.5799], ["O", "8f", 0.1334, 0.4629, 0.6639], ["O", "8f", 0.1451, 0.2034, 0.2872], ["O", "8f", 0.1533, 0.1644, 0.9381]], "relaxed_in": "r²SCAN", "starting_structure": "a calculated one from the Materials Project", "slab": {"atoms": 66, "thickness_A": 18.3, "surface_cell": {"a": 6.95, "b": 7.44, "gamma": 116.1}}}, "values": {"surface_energy_J_per_m2": 0.6, "ionisation_energy_eV": 9.91, "electron_affinity_eV": 6.59, "ionisation_energy_hse06_eV": 10.72, "electron_affinity_hse06_eV": 6.35, "gap_at_face_eV": 2.65, "filled_surface_states_above_valence_top_eV": 0.66, "tensile_surface_stress_averaged_over_directions_N_per_m": -0.6, "outer_atoms_move_out_from_slab_middle_A": {"O": -0.54}}, "ground_state": {"method": "r²SCAN", "program": "dft", "energy_above_hull_meV_per_atom": 0, "magnetic_order": "none"}, "run_times": {"this_property": ["The learned potential PET-OMat, first guess at the structure, which DFT may not use (22 atoms): 8 s on 4 vCPUs (Intel Xeon).", "The learned potential PET-OMat, screening and relaxations of candidate slabs, 4 runs: from 1.8 min (at most 128 atoms, 1 face) to 12 min (at most 128 atoms, 13 faces) on 16 vCPUs (Intel Xeon), summing to 22 min.", "r²SCAN relaxation in a fixed cell, 6 runs (9 k-points, cell with vacuum): from 76 s (44 atoms, 7 steps) to 4.9 min (44 atoms, 8 steps) on 16 vCPUs, summing to 20 min.", "r²SCAN single point, 6 runs (9 k-points, cell with vacuum): from 13 s (44 atoms) to 61 s (66 atoms) on 16 vCPUs, summing to 3.2 min.", "r²SCAN single point, 6 runs: from 9 s (22 atoms, 36 k-points) to 40 s (44 atoms, 4 k-points, cell with vacuum) on 4 vCPUs (AMD EPYC), summing to 2.3 min.", "r²SCAN single point with band energies, 3 runs (66 atoms, 9 k-points, bands at 20 k-points, cell with vacuum): 73 to 92 s each on 16 vCPUs (AMD EPYC), summing to 4.0 min.", "r²SCAN single point with band energies (22 atoms, 3×3×3 k-mesh, bands at 1 k-point): 8 s on 4 vCPUs (AMD EPYC).", "HSE06 single point with band energies (22 atoms, 3×3×3 k-mesh, bands at 3 k-points): 86 s on 16 vCPUs (Intel Xeon).", "HSE06 single point, 3 runs (44 atoms, 4 k-points, cell with vacuum): 5.1 to 7.5 min each on 16 vCPUs (AMD EPYC), summing to 19 min.", "Together these used 19 vCPU-hours.", "These runs were for 3 cuts of its faces together."]}}